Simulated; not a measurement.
{"property": "binding energies and charge levels of a defect pair", "host": "4H-SiC", "formula": "SiC", "space_group": "P6_3mc", "defect": "F on a site of C next to a vacancy of Si", "symbol": "F_C–v_Si", "method": "The defects' values and the gaps are calculated by DFT, and not measured. The main ones are the hybrid HSE06's, with r²SCAN's beside them where those were obtained. The program is the DFT code (and for some runs version 0.2.0), a plane-wave PAW code, at 420 eV, with one mean-value k-point in each supercell. In every functional the cell is held at r²SCAN's lattice, and the host's sites and the distances between them are r²SCAN's. At each charge r²SCAN relaxed many starts in the small cell (sites, bonds made or broken, spins and random moves), and the best of those in the main cell. HSE06 then relaxed the best few at the charges that might be stable, with further starts where a carrier might settle on one atom. In the main cell the lowest states' energies add r²SCAN's change from that k-point to a 2×2×2 mesh. Charged cells have Kumagai and Oba's correction (Phys. Rev. B 89, 195205), by our own code, with the static permittivity. Band edges are the perfect crystal's in the same functional, a hybrid's from a coarse mesh plus r²SCAN's change to a fine one, and they aren't shifted to the measured gap. As a check of the size, r²SCAN's lowest structures were relaxed again in the large cell. There is no spin–orbit coupling, dispersion term or vibrational energy. Each run's spin is collinear and fixed. Open shells with no net spin were tried only on dangling bonds in a covalent crystal, or where some moments had turned over by themselves. Holes on separate anions were mostly tried only with parallel spins, so their net spin is undecided.", "known_error": "Against 60 measured levels of pairs, most of them in Si and none a deep one in an oxide, this method's HSE06 missed by 0.09 eV on average and by at most 0.42, so close levels or spins may be in the wrong order, and 14 of the 60 came out metastable or at or beyond a band's edge. Against 18 measured binding energies HSE06 missed by 0.21 eV on average and by at most 0.74, nearly always binding too strongly. Other functionals' values weren't checked against measurements. Levels in wide-gap oxides and nitrides are probably less sure, since they move with the share of exact exchange. The large cell moved about 95% of r²SCAN's levels and bindings by 0.09 eV or less, though it tends to move a layered host's further. Searching 61 defects again, with three times the random moves, found a lower state in HSE06 for 5 of them, by 0.2 to 0.5 eV, and at 7 of 183 stable charges.", "definitions": "The two parts are nearest neighbours of their kinds of site, and an interstitial lies beside its partner or on an atom beside it. A binding energy is the separate parts' energy less the pair's, so it's positive where they attract. At a fixed charge the parts share it in the cheapest way that their counted states allow, which may leave a hole (h⁺) or an electron (e⁻) to the crystal. At a given Fermi level each has its own stable charge, and electrons come and go at that level. A neutral defect is the lowest of its neutral state and its charged ones with their carriers given to the crystal, at the band's edge or self-trapped. Each charge has the lowest sites, shape and spin that were found for it, so a level may join states on unlike sites. Levels are thermodynamic. Stable charges, structures and unlabelled values are HSE06's. A level at or just beyond an edge is of a localised state, and may lie inside the real gap, above all where HSE06's is too narrow. Another functional's values are for the same charges, from its own valence band, and may lie outside its own gap. They're left out where no such state was obtained in it, or its lowest isn't counted. A state isn't counted if a carrier has over 30% of its weight spread on the far half of the atoms, so shallow, hydrogen-like levels are missing, and such a donor or acceptor shows as charged across the gap. Nor is one in which the host breaks down at an extreme charge, by joining its anions with more holes than the parts bring or by further atoms leaving their sites, though most that have a milder charge's shape do count, as do most pairs with v_O at +2. Such states weren't searched in full. A state's energy is its cell's less the perfect cell's, with its electrons exchanged at the valence band's top and no reservoir for its atoms. Its nearest atoms are in Å from its middle. An atom's moment is the spin in its share of the cell, which can be a neighbour's dangling bond's. A small v is a vacancy.", "notes_with_values_in_HSE06_unless_they_name_another_method": ["Some of these results are doubtful; see the notes after them."], "band_gap_eV": {"HSE06": 3.14, "r2SCAN": 2.6}, "binding_energies": {"at_fixed_charge": [{"reaction": "F_C(+2) + v_Si(0) → F_C–v_Si(+2)", "binding_eV": {"HSE06": 4.13, "r2SCAN": 3.92, "r2SCAN_in_the_large_cell": 3.9}}, {"reaction": "F_C(+1) + v_Si(0) → F_C–v_Si(+1)", "binding_eV": {"HSE06": 4.41, "r2SCAN": 4.26, "r2SCAN_in_the_large_cell": 4.2}}, {"reaction": "F_C(+1) + v_Si(-1) → F_C–v_Si(0)", "binding_eV": {"HSE06": 3.98, "r2SCAN": 3.83, "r2SCAN_in_the_large_cell": 3.74}}, {"reaction": "F_C(+1) + v_Si(-2) → F_C–v_Si(-1)", "binding_eV": {"HSE06": 4.37, "r2SCAN": 4.16, "r2SCAN_in_the_large_cell": 4.06}}, {"reaction": "F_C(+1) + v_Si(-3) → F_C–v_Si(-2)", "binding_eV": {"HSE06": 4.35, "r2SCAN": 4.27, "r2SCAN_in_the_large_cell": 4.27}}, {"reaction": "F_C(0) + v_Si(-3) → F_C–v_Si(-3)", "binding_eV": {"HSE06": 4.37, "r2SCAN": 4.18, "r2SCAN_in_the_large_cell": 4.13}}], "by_fermi_level_in_HSE06": [{"fermi_level": "the valence band's top", "reaction": "F_C(+3) + v_Si(0) + e⁻ → F_C–v_Si(+2)", "doubt": "Undecided, since in HSE06 it would move by -0.7 eV with the rearranged states that aren't counted.", "binding_eV": {"HSE06": 2.92}}, {"fermi_level": "mid-gap", "reaction": "F_C(+1) + v_Si(-1) → F_C–v_Si(+1) + e⁻", "binding_eV": {"HSE06": 4.13}}, {"fermi_level": "the conduction band's bottom", "reaction": "F_C(-1) + v_Si(-4) → F_C–v_Si(-3) + 2 e⁻", "binding_eV": {"HSE06": 4.23}}], "between_neutral_defects_in_HSE06": {"binding_eV": {"HSE06": 5.55}, "with_their_carriers_in_the_crystal": []}}, "stable_charges_in_HSE06": [2, 1, 0, -1, -2, -3], "charge_transition_levels": [{"transition": "(+2/+1)", "above_valence_band_eV": {"HSE06": 0.74, "r2SCAN": 0.33, "r2SCAN_in_the_large_cell": 0.37}, "below_conduction_band_in_HSE06_eV": 2.4}, {"transition": "(+1/0)", "above_valence_band_eV": {"HSE06": 1.72, "r2SCAN": 1.34, "r2SCAN_in_the_large_cell": 1.37}, "below_conduction_band_in_HSE06_eV": 1.42}, {"transition": "(0/-1)", "above_valence_band_eV": {"HSE06": 2.04, "r2SCAN": 1.7, "r2SCAN_in_the_large_cell": 1.7}, "below_conduction_band_in_HSE06_eV": 1.11}, {"transition": "(-1/-2)", "above_valence_band_eV": {"HSE06": 2.71, "r2SCAN": 2.23, "r2SCAN_in_the_large_cell": 2.15}, "below_conduction_band_in_HSE06_eV": 0.43}, {"transition": "(-2/-3)", "above_valence_band_eV": {"HSE06": 2.84, "r2SCAN": 2.49, "r2SCAN_in_the_large_cell": 2.53}, "below_conduction_band_in_HSE06_eV": 0.3}], "parts_alone": {"F_C": {"stable_charges_in_HSE06": [3, 1, 0, -1], "charge_transition_levels": [{"transition": "(+3/+1)", "above_valence_band_eV": {"HSE06": 1.11, "r2SCAN": 0.71, "r2SCAN_in_the_large_cell": 0.71}, "below_conduction_band_in_HSE06_eV": 2.03}, {"transition": "(+1/0)", "above_valence_band_eV": {"HSE06": 2.86, "r2SCAN": 2.4, "r2SCAN_in_the_large_cell": 2.4}, "below_conduction_band_in_HSE06_eV": 0.28}, {"transition": "(0/-1)", "above_valence_band_eV": {"HSE06": 3.02, "r2SCAN": 2.59, "r2SCAN_in_the_large_cell": 2.54}, "below_conduction_band_in_HSE06_eV": 0.12}], "levels_of_metastable_charges_between": [{"transition": "(+3/+2)", "above_valence_band_eV": {"HSE06": 1.21, "r2SCAN": 0.76, "r2SCAN_in_the_large_cell": 0.75}, "below_conduction_band_in_HSE06_eV": 1.93}, {"transition": "(+2/+1)", "above_valence_band_eV": {"HSE06": 1.01, "r2SCAN": 0.67, "r2SCAN_in_the_large_cell": 0.67}, "below_conduction_band_in_HSE06_eV": 2.13}]}, "v_Si": {"stable_charges_in_HSE06": [0, -1, -2, -3, -4], "charge_transition_levels": [{"transition": "(0/-1)", "above_valence_band_eV": {"HSE06": 1.3, "r2SCAN": 0.9, "r2SCAN_in_the_large_cell": 0.9}, "below_conduction_band_in_HSE06_eV": 1.84}, {"transition": "(-1/-2)", "above_valence_band_eV": {"HSE06": 2.42, "r2SCAN": 2.03, "r2SCAN_in_the_large_cell": 2.03}, "below_conduction_band_in_HSE06_eV": 0.72}, {"transition": "(-2/-3)", "above_valence_band_eV": {"HSE06": 2.69, "r2SCAN": 2.34, "r2SCAN_in_the_large_cell": 2.35}, "below_conduction_band_in_HSE06_eV": 0.45}, {"transition": "(-3/-4)", "above_valence_band_eV": {"HSE06": 3.11, "r2SCAN": 2.77, "r2SCAN_in_the_large_cell": 2.73}, "below_conduction_band_in_HSE06_eV": 0.03}], "levels_at_or_just_beyond_an_edge_in_HSE06": [{"transition": "(+1/0)", "above_valence_band_eV": {"HSE06": 0.0, "r2SCAN": -0.17}, "below_conduction_band_in_HSE06_eV": 3.14}]}}, "states": [{"method": "HSE06, with r²SCAN's change to the finer mesh in its energy", "charge": 4, "stable_for_fermi_levels_eV": null, "net_spin_μB": 1, "structure": "One F lies 0.32 Å from a 4-fold site of C, with 2 Si at 1.88 to 1.90 Å. A 4-fold site of Si is empty, 2.09 Å from the F. Its largest moments, in μB, are 0.47 on C, 0.31 on C and 0.11 on C.", "energy_eV": {"HSE06": 86.279}, "of_which_Kumagai_Oba_correction_eV": 1.879}, {"method": "HSE06, with r²SCAN's change to the finer mesh in its energy", "charge": 3, "stable_for_fermi_levels_eV": null, "net_spin_μB": 0, "structure": "One F lies 0.33 Å from a 4-fold site of C, with 2 Si at 1.88 to 1.89 Å. A 4-fold site of Si is empty, 2.13 Å from the F.", "energy_eV": {"HSE06": 85.349}, "of_which_Kumagai_Oba_correction_eV": 0.978}, {"method": "HSE06, with r²SCAN's change to the finer mesh in its energy", "charge": 2, "stable_for_fermi_levels_eV": [0.0, 0.74], "net_spin_μB": 1, "structure": "One F lies 0.33 Å from a 4-fold site of C, with 2 Si at 1.88 to 1.89 Å. A 4-fold site of Si is empty, 2.11 Å from the F. Its largest moments, in μB, are 0.72 on C, 0.71 on C and -0.67 on C. With opposed moments it may be a broken-symmetry stand-in, in which case the true spin state and the gaps to other spins may differ.", "energy_eV": {"HSE06": 84.551}, "of_which_Kumagai_Oba_correction_eV": 0.359, "nearest_atoms": ["F 0.89 -0.52 -0.23", "Si 0.67 -2.30 0.31", "Si 2.34 0.57 0.31", "C -2.58 -0.45 -0.46", "C -0.90 2.48 -0.48", "C -0.90 0.51 2.33", "Si 0.65 -0.37 -2.76"], "next_state_found": {"method": "HSE06, with r²SCAN's change to the finer mesh in its energy", "higher_by_eV": {"HSE06": 0.07}, "net_spin_μB": 1, "structure": "One F lies on a 4-fold site of C, with 3 Si at 1.92 to 2.35 Å. A 4-fold site of Si is empty, 2.11 Å from the F. Its largest moments, in μB, are 0.71 on C, 0.70 on C and -0.65 on C. With opposed moments it may be a broken-symmetry stand-in, in which case the true spin state and the gaps to other spins may differ."}}, {"method": "HSE06, with r²SCAN's change to the finer mesh in its energy", "charge": 1, "stable_for_fermi_levels_eV": [0.74, 1.72], "net_spin_μB": 2, "structure": "One F lies 0.34 Å from a 4-fold site of C, with 2 Si at 1.88 Å. A 4-fold site of Si is empty, 2.14 Å from the F. Its largest moments, in μB, are 0.56 on C, 0.52 on C and 0.52 on C.", "energy_eV": {"HSE06": 85.288}, "of_which_Kumagai_Oba_correction_eV": 0.017, "nearest_atoms": ["F 0.90 -0.52 -0.24", "Si 0.66 -2.30 0.32", "Si 2.32 0.58 0.32", "C -2.55 -0.42 -0.43", "C -0.91 2.42 -0.43", "C -0.90 0.52 2.28", "Si 0.63 -0.37 -2.73"], "next_state_found": {"method": "HSE06, with r²SCAN's change to the finer mesh in its energy", "higher_by_eV": {"HSE06": 0.06}, "net_spin_μB": 2, "structure": "One F lies 0.31 Å from a 4-fold site of C, with 3 Si at 1.92 to 2.34 Å. A 4-fold site of Si is empty, 2.14 Å from the F. Its largest moments, in μB, are 0.55 on C, 0.53 on C and 0.51 on C."}}, {"method": "HSE06, with r²SCAN's change to the finer mesh in its energy", "charge": 0, "stable_for_fermi_levels_eV": [1.72, 2.04], "net_spin_μB": 1, "structure": "One F lies 0.31 Å from a 4-fold site of C, with 3 Si at 1.88 to 2.35 Å. A 4-fold site of Si is empty, 2.14 Å from the F. Its largest moments, in μB, are 0.65 on C and 0.10 on C.", "energy_eV": {"HSE06": 87.005}, "of_which_Kumagai_Oba_correction_eV": 0, "nearest_atoms": ["F 0.89 0.53 -0.27", "Si 0.66 2.29 0.35", "Si 2.33 -0.61 0.35", "C -0.89 -0.51 2.28", "C -0.90 -2.44 -0.43", "C -2.59 0.44 -0.43", "Si 0.63 0.35 -2.59"], "next_state_found": {"method": "HSE06, with r²SCAN's change to the finer mesh in its energy", "higher_by_eV": {"HSE06": 0.03}, "net_spin_μB": 1, "structure": "One F lies 0.33 Å from a 4-fold site of C, with 2 Si at 1.87 to 1.88 Å. A 4-fold site of Si is empty, 2.14 Å from the F. Its largest moments, in μB, are 0.66 on C."}}, {"method": "HSE06, with r²SCAN's change to the finer mesh in its energy", "charge": -1, "stable_for_fermi_levels_eV": [2.04, 2.71], "net_spin_μB": 0, "structure": "One F lies 0.31 Å from a 4-fold site of C, with 3 Si at 1.90 to 2.37 Å. A 4-fold site of Si is empty, 2.14 Å from the F.", "energy_eV": {"HSE06": 89.04}, "of_which_Kumagai_Oba_correction_eV": 0.291, "nearest_atoms": ["F 0.90 0.52 -0.26", "Si 0.64 2.30 0.34", "Si 2.31 -0.60 0.34", "C -0.88 -0.51 2.31", "C -2.57 0.45 -0.44", "C -0.89 -2.45 -0.44", "Si 0.61 0.35 -2.61"], "next_state_found": {"method": "HSE06, with r²SCAN's change to the finer mesh in its energy", "higher_by_eV": {"HSE06": 0.12}, "net_spin_μB": 0, "structure": "One F lies 0.33 Å from a 4-fold site of C, with 2 Si at 1.86 to 1.89 Å. A 4-fold site of Si is empty, 2.14 Å from the F."}}, {"method": "HSE06, with r²SCAN's change to the finer mesh in its energy", "charge": -2, "stable_for_fermi_levels_eV": [2.71, 2.84], "net_spin_μB": 1, "structure": "One F lies 0.86 Å from a 4-fold site of C, with 1 Si at 1.62 Å. A 4-fold site of Si is empty, 1.69 Å from the F. Its largest moments, in μB, are 0.69 on C.", "energy_eV": {"HSE06": 91.754}, "of_which_Kumagai_Oba_correction_eV": 0.934, "nearest_atoms": ["F -0.03 -0.58 -0.61", "Si 0.03 -1.08 -2.15", "C 0.02 0.55 2.62", "C 1.67 1.56 -0.08", "C -1.67 1.58 -0.11", "Si -1.32 -2.16 0.72", "Si 1.39 -2.15 0.71", "C -1.55 -0.27 -2.64", "C 1.60 -0.27 -2.62"], "next_state_found": {"method": "HSE06, with r²SCAN's change to the finer mesh in its energy", "higher_by_eV": {"HSE06": 0.05}, "net_spin_μB": 1, "structure": "One F lies 0.56 Å from a 4-fold site of C, with 2 Si at 1.78 to 1.84 Å. A 4-fold site of Si is empty, 2.04 Å from the F. Its largest moments, in μB, are 0.46 on Si and 0.11 on F."}}, {"method": "HSE06, with r²SCAN's change to the finer mesh in its energy", "charge": -3, "stable_for_fermi_levels_eV": [2.84, 3.14], "net_spin_μB": 0, "structure": "One F lies 0.88 Å from a 4-fold site of C, with 1 Si at 1.61 Å. A 4-fold site of Si is empty, 1.63 Å from the F.", "energy_eV": {"HSE06": 94.592}, "of_which_Kumagai_Oba_correction_eV": 1.862, "nearest_atoms": ["F -0.47 0.66 -0.07", "Si -0.95 2.18 0.19", "C 0.46 -2.62 -0.62", "C 0.49 -0.65 2.18", "C 2.21 0.36 -0.63", "Si -2.55 -0.68 -0.14", "Si -1.20 0.09 -2.37", "C 0.53 2.98 -0.54", "C -1.05 2.07 2.03"], "next_state_found": {"method": "HSE06, with r²SCAN's change to the finer mesh in its energy", "higher_by_eV": {"HSE06": 0.03}, "net_spin_μB": 0, "structure": "One F lies 0.83 Å from a 4-fold site of C, with 1 Si at 1.61 Å. A 4-fold site of Si is empty, 1.73 Å from the F."}}], "search": {"charges_tried": [-5, -4, -3, -2, -1, 0, 1, 2, 3, 4, 5], "r2SCAN_relaxations_in_the_small_cell": 556, "r2SCAN_relaxations_in_the_main_cell": 123, "HSE06_relaxations": 36}, "host_crystal": {"lattice": "relaxed in r²SCAN", "primitive_cell_Å": ["3.0775 0.0000 0.0000", "-1.5388 2.6652 0.0000", "0.0000 0.0000 10.0765"], "atoms_Å": ["Si 0.0000 0.0000 10.0762", "Si 0.0000 0.0000 5.0380", "Si 0.0000 1.7768 2.5194", "Si 1.5388 0.8884 7.5577", "C 0.0000 0.0000 1.8885", "C 0.0000 0.0000 6.9268", "C 0.0000 1.7768 4.4143", "C 1.5388 0.8884 9.4526"], "static_permittivity_in_r2SCAN_xx_yy_zz": [9.7, 9.7, 10.4], "supercells": {"small": {"atoms": 96, "nearest_image_Å": 10.7}, "main": {"atoms": 160, "nearest_image_Å": 12.3, "matrix": [[0, 4, 0], [2, -1, -1], [-5, -2, 0]], "k_point": [0.188, 0.145, 0.25]}, "large": {"atoms": 320, "nearest_image_Å": 15.9}}}, "notes_on_the_results": {"notes_with_values_in_HSE06_unless_they_name_another_method": ["v_Si(+1) is metastable: in r²SCAN the same atoms are 1.97 eV lower as another defect, which isn't counted and wasn't itself searched. There: One C lies 0.46 Å from a 4-fold site of Si, with 3 C at 1.57 to 1.58 Å. A 4-fold site of C is empty, 2.35 Å from the C. Its largest moments, in μB, are 0.59 on C.", "v_Si(0) has another spin within 0.1 eV, so its spin is undecided.", "v_Si(-4) has a charge correction of 3.2 eV, so its energy is less sure.", "In r²SCAN, at some Fermi levels, the atoms of v_Si are lower as another defect of charge +2, which isn't counted. There: One C lies 0.48 Å from a 4-fold site of Si, with 3 C at 1.53 to 1.54 Å. A 4-fold site of C is empty, 2.36 Å from the C.", "v_Si(+3) has a state in which atoms of the host have joined or left their sites to take the further holes, which isn't counted. It would lie under the less positive charges for a Fermi level below 0.23 eV."]}, "run_times": ["search of many r²SCAN relaxations, four at a time, in the small cell, 17 runs (95 to 96 atoms): 527 to 1,639 s each on 16 vCPUs (AMD EPYC).", "r²SCAN relaxation, in the main cell, 126 runs: 25 to 245 s each on 8 vCPUs (AMD EPYC, Intel Xeon).", "HSE06 band edges, in the primitive cell (8 atoms): 8 s on 32 vCPUs (AMD EPYC).", "r²SCAN band edges, in the primitive cell, 2 runs (8 atoms): 6 to 10 s each on 32 vCPUs (AMD EPYC).", "HSE06 relaxation, in the main cell, 37 runs: 5 to 13 s each on one H100.", "r²SCAN single point, in the main cell on 2×2×2 k-points, 52 runs: 31 to 134 s each on 16 vCPUs (AMD EPYC, Intel Xeon).", "r²SCAN single point, in the main cell, 22 runs: 14 to 113 s each on 8 vCPUs (AMD EPYC, Intel Xeon).", "r²SCAN relaxation, in the large cell: 31 s on 32 vCPUs (AMD EPYC).", "r²SCAN relaxation, in the large cell, 7 runs: 5 to 7 s each on one H100."]}